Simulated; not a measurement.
{"formula": "BaNb2O6", "space_group": "Pbam", "property": "barrier to an ion's migration", "of": {"ion": "Ba", "charge": 2, "mechanism": "interstitial", "path": "the easiest"}, "method": {"name": "r²SCAN in a supercell, on paths from nudged elastic bands in the learned potential PET-MAD", "program": "The DFT code, with UPET 0.3.1 and ASE 3.30 for the paths", "known_error": "For insulators' own interstitials we have compared only four barriers with measurements, and plain r²SCAN was 0.2 to 0.4 eV too low for F in three fluorites, and 0.06 for Ag in AgBr; the highest of those barriers is about 1.0 eV."}, "notes": ["The barrier is the least energy, above the lowest form of one isolated interstitial, at which the hops that were found join into an endless path. The energy to make the interstitial, its binding to other defects, and zero-point motion are left out.", "The supercell has 72 atoms and repeats every 9.9 Å, with the crystal's lattice held. The interstitial is made by adding Ba²⁺, against a uniform background charge, so no polaron goes with it.", "The potential's own values and the hops' lengths come from structures that the learned potential PET-MAD relaxed and DFT didn't. The potential was trained on r²SCAN, and has no notion of charge.", "The ions may move in turn, so at the saddle the one that moves farthest needn't be in the bottleneck.", "Within one search, any second potential only recalculates the energies, with no atom moved, and its figures aren't given here.", "Fixed settings of the search for hops, unless a run says otherwise: BFGS relaxes the defect's forms to 0.015 eV/Å or for 150 steps, whichever comes first. A band starts with 5 to 9 images between its ends, and has springs of 1 eV/Å² and the improved tangent. FIRE moves it to 0.3 eV/Å or for 25 steps, and then, with its top image climbing and looser limits for the others, to 0.04 eV/Å or for 80 steps. A band that passes a resting place is split there. A top image that hasn't settled is then moved on its own, by BFGS. A hop is given up if its ends relax to other places, if over 0.12 eV/Å is left on its top image, or if an atom jumps over 2.2 Å between images. In a larger cell BFGS relaxes each form and saddle to 0.01 eV/Å or for 110 steps, with a saddle kept from moving along its band. Any band still running 120 minutes into the search is stopped, and so is any relaxation at 180 minutes.", "Fixed settings of DFT's correction of a hop: it takes up to 10 quasi-Newton steps, which start from the potential's force constants and move no atom over 0.2 Å. They end once the next is predicted to change the energy by under 0.02 eV, or 0.06 after the last that is allowed, and that change is added. A saddle whose first forces reach 0.15 eV/Å (rms) is also tested by a step off it, if any step is left.", "The remaining notes are on the crystal's structure and ground state.", "A measured crystal that otherwise matches it is reported with a distortion to a lower symmetry, which the calculated one lacks.", "In a wide-gap oxide of Ti, V, Nb, Ta, Mo or W, the gap in r²SCAN is typically 0 to 15% below the measured edge of absorption, by our tests."], "caution": "Some of these results are doubtful; see the notes after them.", "structure": {"cell": {"a": 6.13, "b": 10.47, "c": 3.897}, "sites": [["Ba", "2a", 0, 0, 0], ["Nb", "4h", 0.0447, 0.3483, 0.5], ["O", "4g", 0.0925, 0.3483, 0], ["O", "4h", 0.1136, 0.8048, 0.5], ["O", "4h", 0.1955, 0.5397, 0.5]], "relaxed_in": "r²SCAN", "starting_structure": "a measured one from the Crystallography Open Database"}, "values": {"barrier_eV": 2.59, "path_crosses_the_crystal": "along c", "hops_calculated_in_DFT": [{"between": "two like forms of the interstitial", "atoms_move_by_Å": [3.9, 1.55, 1.55], "saddle_above_the_lowest_form_eV": 2.59}, {"between": "two like forms of the interstitial", "atoms_move_by_Å": [4.1, 1.55, 1.55], "saddle_above_the_lowest_form_eV": 3.71}], "neighbours_of_the_ion_that_moves_farthest": {"at_the_limiting_saddle": "5 O at 2.44 to 2.79 Å and 4 Nb at 3.24 to 3.72 Å", "nearest_other_atom_there": "Ba at 3.18 Å"}, "by_the_learned_potential_alone": {"barrier_without_size_correction_eV": null, "energies_along_the_limiting_hop_without_size_correction_eV": [0.0, 0.7, 0.71, 1.67, 2.84, 1.23, 0.54, 0.68, 0.45, 0.09, 0.0], "limiting_hop_bows_by_Å": 0.4}}, "ground_state": {"method": "r²SCAN", "program": "dft", "energy_above_hull_meV_per_atom": 0, "magnetic_order": "none"}, "notes_on_the_results": {"notes": ["As the potential relaxes it in this supercell, without DFT, the interstitial is a pair of Ba atoms 3.11 Å apart, in place of one on a site of Ba.", "The barrier isn't corrected for the strain between the defect and its periodic copies, which is often worth 0.1 eV. The potential's correction, from a cell of 288 atoms (16.1 Å), wasn't applied, since its energies, on structures that it relaxed and DFT didn't, shift there against each other by up to 1.12 eV, which is more than strain would explain, so the cell's size may matter more than usual.", "In the potential, and before any correction for the cell's size, the limiting hop has a resting place on the way, 2.30 eV below the saddle.", "On the potential's interstitial and saddle, r²SCAN found forces of 0.16 eV/Å (rms). Relaxing them in r²SCAN moved atoms by up to 0.10 Å. That took 1 step for the interstitial and 1 step for the saddle.", "Joining hops into one network in all three directions takes 3.71 eV, by a calculation that rests partly on structures which only the potential relaxed.", "The potential's own barrier has no value, since the top of a hop that may decide the barrier changes from 2.84 to 3.95 eV between supercells of 72 and 288 atoms. Taken as they stand, its energies give 2.84 eV in this supercell.", "The search follows a limited number of forms and hops, and can miss a lower path. Of 7 candidate hops, 6 were followed to a saddle, and 3 of those proved to be several hops in a row.", "The remaining notes are on the crystal's structure and ground state.", "The crystal's relaxation began in space group P2_1/c with 18 atoms in the primitive cell, and ended within 0.03 Å of the higher symmetry of space group Pbam."]}, "run_times": {"this_property": ["The learned potential PET-MAD, relaxations and nudged elastic bands for an interstitial's hops (73 atoms, at least 6 paths, minima and saddles relaxed again with 289 atoms): 39 min on 16 vCPUs (AMD EPYC).", "The learned potential PET-MAD, finite-difference Hessian to precondition DFT's steps, 3 runs (73 atoms): 54 to 58 s each on 4 vCPUs (AMD EPYC), summing to 2.8 min.", "r²SCAN single point, 8 runs (73 atoms, 1 k-point, charged cell): 17 to 19 s each on 4 vCPUs (AMD EPYC), summing to 2.4 min.", "Together these used 11 vCPU-hours."]}}